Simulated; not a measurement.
{"formula": "Mg2CdZnSe4", "space_group": "I-42m", "property": "orbital make-up of the electronic states", "method": {"name": "r²SCAN+rVV10, with Löwdin's projections of the states", "program": "our DFT code", "known_error": "In our tests on 61 crystals, our DFT code and VASP agreed within 0.05 eV on a centre and 1 point on a share nine times in ten, but another choice of orbitals often changes a share by 10 to 60% of itself, and typically moves a centre by 0.1 eV, or by 0.3 for an early metal's d and 0.7 for a metal's p."}, "notes": ["Our DFT code projects the states on free atoms' orbitals, made orthogonal by Löwdin's method, and our own script averages over energy, so counts and shares are approximate.", "A shell's centre is the mean energy of the middle 80% of its filled states, over all its element's atoms, and its marks are the means around their 10% and 90% points. Its count includes its share of the bonds, so a formally empty shell has one too.", "In our tests against measurement (in arXiv:1505.05245 and arXiv:2007.11150), r²SCAN put the d states of Zn and Cd 1.6 to 3.2 eV too high.", "Energies are from the valence-band top, and states are counted down to −17 eV. A shell may have gaps between its marks, so its centre is a mean and needn't be a level. Weight in a distant band can pull a mark far out, and the centre too.", "The shares of the highest filled and the lowest empty state are means over any states that are degenerate with them. Those within 0.3 eV can differ, since a flatter band nearby can outweigh that state.", "These states are calculated without spin–orbit coupling, which would split Se 4p.", "The remaining notes are on the crystal's structure and ground state.", "The gap in r²SCAN+rVV10 is typically 20 to 30% too narrow, by our tests."], "caution": "Some of these results are doubtful; see the notes after them.", "values": {"filled_shells": {"Cd 4d": {"electrons_per_atom": 10.0, "centre_eV": -7.56, "lower_mark_eV": -7.6, "upper_mark_eV": -7.5}, "Zn 3d": {"electrons_per_atom": 10.0, "centre_eV": -5.89, "lower_mark_eV": -6.0, "upper_mark_eV": -5.6}, "Se 4p": {"electrons_per_atom": 5.3, "centre_eV": -1.76, "lower_mark_eV": -3.8, "upper_mark_eV": -0.5}}, "shares_within_0.3_eV_of_the_valence_band_top_percent": {"Se 4p": 94, "Zn 3d": 2, "Cd 4d": 2, "the rest": 3}, "shares_within_0.3_eV_of_the_conduction_band_bottom_percent": {"Se 4p": 10, "the rest": 90}, "shares_of_the_highest_filled_state_percent": {"Se 4p": 94, "Zn 3d": 2, "Cd 4d": 2, "the rest": 2}, "shares_of_the_lowest_empty_state_percent": {"Se 4p": 4, "the rest": 96}}, "structure": {"cell": {"a": 5.917, "c": 11.71}, "sites": [["Mg", "4d", 0, 0.5, 0.25], ["Cd", "2a", 0, 0, 0], ["Zn", "2b", 0, 0, 0.5], ["Se", "8i", 0.2359, 0.2359, 0.3755]], "relaxed_in": "r²SCAN+rVV10", "starting_structure": "a calculated one from the Alexandria database"}, "ground_state": {"method": "r²SCAN+rVV10", "program": "our DFT code", "energy_above_hull_meV_per_atom": 20, "magnetic_order": "none"}, "notes_on_the_results": {"notes": ["The rest of the states lies in shells that aren't named, such as most elements' outer s, or in no orbital, as between the atoms. At the conduction-band bottom it is so large that the named shells are a poor description. Most metals' empty p shells aren't projected on, so their neighbours' counts and shares take in part of that weight."]}, "run_times": {"this_property": ["Our DFT code, r²SCAN+rVV10 single point with density of states (8 atoms, 5×5×5 k-mesh, 11×11×11 k-mesh for the density of states): 29 s on 16 vCPUs (AMD EPYC)."]}}